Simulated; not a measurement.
{"formula": "Pd2US4", "space_group": "I4_1/a", "property": "magnetic ordering temperature, exchange couplings and magnons", "method": {"name": "r²SCAN fit to collinear orders' energies, with a classical Monte Carlo", "program": "The DFT code and UppASD 6.0.2", "known_error": "Our tests had too few crystals with such spins to give its error."}, "notes": ["The couplings are from the energies of collinear orders, with the relaxed crystal held. 11 runs were made, in cells of up to 28 atoms. The k-meshes have 36 to 75 points.", "The Curie–Weiss temperature is much rougher than an ordering temperature, and can have the wrong sign where couplings compete.", "With the same couplings, quantum spins S would have mean-field and Curie–Weiss temperatures (S + 1)/S times as large as these classical ones.", "The remaining notes are on the crystal's structure and ground state.", "A partly filled 5f shell has several states in r²SCAN, and a calculation can end in one that is up to 0.1 eV per atom above the lowest, with another gap and another ranking of the magnetic orders.", "The ground state's moments on uranium are the spins alone, without the orbital moments that spin–orbit coupling brings. The real moments on uranium, and their order, may be quite different, or they may vanish.", "r²SCAN puts the filled 5f levels of uranium too high and the empty ones too low, so the real gap may be much wider than r²SCAN's.", "The ground state's two gaps alone don't show whether spin–orbit coupling has inverted the bands.", "With spin–orbit coupling a gap in r²SCAN is usually too narrow, unless the bands are inverted, so it needn't be nearer the real one than the gap without.", "r²SCAN can choose the wrong magnetic order, or give one to a crystal that really has none."], "caution": "Some of these results are doubtful; see the notes after them.", "structure": {"origin_choice": 2, "cell": {"a": 6.792, "c": 11.876}, "sites": [["Pd", "8c", 0, 0, 0], ["U", "4b", 0, 0.25, 0.625], ["S", "16f", 0.1505, 0.0516, 0.8242]], "relaxed_in": "r²SCAN", "starting_structure": "a calculated one from the Materials Project"}, "values": {"curie_temperature_K": null}, "ground_state": {"method": "r²SCAN", "program": "dft", "energy_above_hull_meV_per_atom": 7, "magnetic_order": "ferromagnetic"}, "notes_on_the_results": {"notes": ["Because of the f moments of U, none of the figures below is given as a value.", "They are fitted to E = −Σ J e·e over pairs of unit vectors, so a positive J favours parallel spins. There are 4 couplings, out to 8.2 Å, which take in those of longer bonds. The fit misses the energies by 0.08 meV per spin, where those energies span 11 meV per spin. The spins are U 2.0 μB, by the orders' net moments. Spin–orbit coupling is left out, and the functional describes the f moments of U badly, so what follows may be far from the truth.", "The chief couplings in meV, each with the first atom's number of such neighbours: U–U +2.71 (4 at 4.51 Å), −0.15 (4 at 6.79 Å), +0.08 (8 at 7.64 Å), −0.07 (4 at 8.15 Å).", "All of one atom's couplings add up to: U +10.7 meV.", "In the model this order is stable against every small turn, so no spiral, canting or other order lies lower.", "In a classical Monte Carlo (UppASD) it orders at 26 K, against 41 K in mean field. The Curie–Weiss temperature is +41 K.", "Magnons, by UppASD's linear spin-wave theory without anisotropy: their band is 21 meV wide, and the stiffness D of ħω = Dq² is 33 meV Å², the geometric mean of three principal values that run from 24 to 59. That is an exchange stiffness A of 0.19 pJ/m."]}, "run_times": {"this_property": ["r²SCAN single point, 2 runs (14 atoms, 75 k-points, spin-polarised): 41 to 69 s each on 4 vCPUs (AMD EPYC).", "r²SCAN single point, 9 runs (28 atoms, spin-polarised): from 34 s to 2.1 min (both of those: 36 k-points) on 16 vCPUs (AMD EPYC), summing to 12 min.", "UppASD, classical Heisenberg Monte Carlo temperature scan with the model's ground state and spin waves (2 spins and 20 couplings per cell, supercells of some thousands of spins): 16 s on 16 vCPUs (Intel Xeon).", "Together these used 3.5 vCPU-hours."]}}